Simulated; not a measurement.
{"formula": "Cu3Sn", "space_group": "Pmmn", "property": "electron–phonon coupling and superconductivity", "method": {"name": "Harmonic phonons and their coupling to the electrons by linear response in r²SCAN, without spin–orbit coupling, and then the isotropic Eliashberg equations, with an assumed μ* of 0.13, the conventional value (arXiv:cond-mat/9604124), which we take at the phonons' root mean square energy", "program": "dft", "known_error": "In our tests on 39 superconductors it gave 0.3 to 5.5 times the measured transition temperature, and typically 1.3 times, on 20 its λ was typically 1.5 times the value inferred from experiment, and a few metals that hardly superconduct, or don't, got transitions of up to 12 K."}, "notes": ["The mesh of phonons stands for a supercell 13 Å wide. The electrons' smearing of 0.4 eV, with which the phonons were calculated, can hide a weak charge-density wave. For the sums over the Fermi surface, the phonons and their coupling were interpolated onto a much denser mesh.", "A transition temperature of zero means that none was found down to 0.1 K.", "The remaining notes are on the crystal's structure and ground state.", "r²SCAN puts grey tin, the reference for Sn, about 0.1 eV per atom too far below white tin, the metal (against the real difference in Mehl et al., arXiv:2010.07168). So a metal's formation energy can be about 0.1 eV too high for each Sn atom, as our fit to measured intermetallics also finds, with a wide scatter. That changes its energy above the hull only where elemental Sn is a competing phase."], "caution": "Some of these results are doubtful; see the notes after them.", "values": {"electron_phonon_coupling_lambda": 0.28, "lambda_by_the_element_that_moves": {"Cu": 0.21, "Sn": 0.08}, "three_lowest_branches_share_of_lambda_percent": 28, "most_strongly_coupled_share_of_the_zone_that_gives_half_of_lambda_percent": 42, "superconducting_temperature_K": 0.0, "superconducting_temperature_at_other_mu_star_K": {"0.10": 0, "0.16": 0}, "superconducting_temperature_anisotropic_K": 0.0, "sommerfeld_coefficient_with_phonon_enhancement_mJ_per_K2_per_mol_of_formula_units": 3.0, "states_of_both_spins_at_fermi_level_per_eV_per_atom": 0.25, "plasma_energy_eV": 7.5, "root_mean_square_fermi_speed_1e6_m_per_s": 1.1, "coupling_weighted_logarithmic_mean_phonon_energy_meV": 12, "coupling_weighted_root_mean_square_phonon_energy_meV": 15, "lambda_times_mean_square_phonon_energy_meV2": 61, "phonon_energy_below_which_half_of_lambda_lies_meV": 13, "highest_phonon_energy_meV": 28}, "measured": ["Measured on Cu3Sn (phase not stated): superconducting temperature 1.31 K."], "structure": {"origin_choice": 2, "cell": {"a": 4.288, "b": 5.46, "c": 4.792}, "sites": [["Cu", "2a", 0.25, 0.25, 0.201], ["Cu", "4e", 0.25, 0.503, 0.6553], ["Sn", "2b", 0.25, 0.75, 0.1578]], "relaxed_in": "r²SCAN", "starting_structure": "a calculated one from the Materials Project"}, "ground_state": {"method": "r²SCAN", "program": "dft", "energy_above_hull_meV_per_atom": 32, "magnetic_order": "none"}, "notes_on_the_results": {"notes": ["With an eighth of the points on the mesh for the Fermi surface, λ comes out 3% lower. The full mesh's density of states is within 3% of the converged one. The phonons' own mesh wasn't refined. The phonons were calculated directly at none of the wavevectors that would double the primitive cell, so an instability there could be missed.", "The remaining notes are on the crystal's structure and ground state.", "Another structure of this formula, one from the Materials Project in space group P6_3/mmc, lies 5 meV per atom below the crystal."]}, "run_times": {"this_property": ["r²SCAN single point, 2 runs (8 atoms): 4 s (96 k-points) and 11 s (784 k-points) on 4 vCPUs.", "r²SCAN relaxation (8 atoms, 336 k-points, 5 steps): 4 s on 16 vCPUs (AMD EPYC 9R45).", "r²SCAN DFPT electron–phonon coupling with its ground state, Boltzmann resistivity and Eliashberg equations (8 atoms, 9×9×9 k-mesh, 3×3×3 q-mesh, 20×20×20 fine k- and q-mesh): 7.5 h on 60 vCPUs (Intel Xeon).", "Together these used 451 vCPU-hours."]}}